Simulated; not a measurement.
{"material": "amorphous SiO₂/largely crystalline HfO₂ with an oxide layer of Sr, at 3.6×10¹⁴ cations/cm²", "family": "thinner and thicker dipole layers between amorphous silica and largely crystalline hafnia", "design": {"dopant": "Sr", "codopant": null, "share": 50, "cations": 4}, "added_cations_1e14_per_cm2": {"Sr": 3.63}, "method": "Learned potentials made this structure. NEP89 quenched the two films, and PET-MAD relaxed them, and then, with every mass set to 25 u, melted the middle of the stack at 5000 K, held it at 3200 K for 4.5 ps, cooled it to 1400 K in 9 ps and then to 100 K, and relaxed it. r²SCAN at 500 eV (PAW, Γ point, dipole correction) then relaxed it for up to 12 steps, towards 0.12 eV/Å. Atoms tagged 0 stayed where the potentials put them, and those tagged 2 moved as one body. The undoped stacks' and crystalline oxides' values were calculated beforehand in the DFT code, with the same PAW files. A threshold shift is the vacuum step of a blank, which is the same stack with a layer of HfO₂, less this stack's. The blank's layer has as many cations as this one. What HSE06 adds to the blank is taken from a blank with eight. No cell was tested for whether bonds still join the silica to the hafnia.", "check_against_measurements": "At this dose the method failed its check. With La, Al and Y, mean shifts from the blank were 0.165 V off, where predicting no shift gives 0.166, though the three came out in the measured order. From the stack with no layer, which wasn't the check's zero, they were 0.05 V off. The measured values were interpolated or scaled from other doses, and the other elements and quantities are unchecked at this one. Measured with Sr alone, in other stacks: the most negative of five caps of unknown dose (Kirsch et al., Applied Physics Letters, 2008), whose shifts were 0.25 to 0.6 V in size (Sivasubramani et al., VLSI Symposium 2007).", "limits": "There is no silicon channel, gate metal or fixed charge, and the layer was put at the interface by hand. The potentials have no explicit long-range electrostatics. PET-MAD's energies favour large dipoles more than r²SCAN's do, so it probably exaggerates differences between layers. The slab's free faces can set its gap. The melt's height is fixed by an assumed volume for each oxide, which the added thickness mostly repeats.", "note": "This is one small glass. Its step scatters from glass to glass by 0.6 to 1.2 V, depending on the layer, so only the mean of many is a prediction. A state's shares are as the DFT code divides it among the atoms, and another division would give other shares.", "zero_of_the_shifts": "The blank only adds HfO₂ to HfO₂, which should shift nothing, yet its vacuum step lies 0.21 ± 0.05 V from that of the stack with no layer, for an unknown cause. So the zero of these shifts is unsure by about that much, and those from the blank were mostly more negative than the measured ones.", "threshold_shift_of_all_cells_V": {"mean": -0.639, "standard_error": 0.076, "cells": 128, "mean_from_the_stack_with_no_layer": -0.425}, "r2SCAN": {"vacuum_step_hafnia_less_silica_eV": -1.717, "slab_gap_eV": 3.997, "highest_filled_state_shares": {"O": 0.96, "Si": 0.02, "Hf": 0.01, "Sr": 0.01}, "lowest_empty_state_shares": {"O": 0.4, "Si": 0.0, "Hf": 0.6, "Sr": 0.0}, "threshold_shift_V": -0.239, "largest_force_left_eV_per_angstrom": 0.111, "dopants": {"Sr": {"effective_coordination_number": 5.34, "oxygen_bond_angstrom": 2.556, "share_of_its_oxygens_on_Si": 0.44, "share_of_its_oxygens_on_Hf": 0.67}}, "Si_O_Si_bridges": 44, "oxygens_on_one_Si": 8, "O_O_bonds": 0}, "structure_from_the_learned_potentials": {"cell_angstrom": [10.5, 10.5, 28.0], "elements": "O O O O O Si O Si O O O O Si O Si O Si O Si O O O O Si O Si Si Si O Si O O O Si O Si Si O Si Si O O Si O O Si O Si O O O O O O O Si Si O O O O Si O O O O O O Si O O Si O O O O Hf O Hf Hf Hf Hf O O O O O O O Hf O O O O O O Hf O Hf Hf O O O O O O Hf O O O O Hf O Hf O O O Hf O Hf O O O O Hf O O O O O Hf Hf Hf O O Hf Hf O O Hf O Hf Hf Hf Sr Sr O O Sr O Sr O", "tags": "11101000101010011001111111101001000111111101001000110011101000000100001011211122222121222121112122121111212211212121222222112212221211111211211211111111", "positions_angstrom": [[4.885, 1.386, 10.7], [2.694, 7.836, 10.1], [5.333, 5.933, 11.294], [7.817, 4.798, 8.104], [9.934, 3.948, 12.358], [1.522, 1.25, 6.353], [5.402, 3.393, 7.847], [4.64, 0.647, 6.484], [6.849, 8.003, 11.895], [2.52, 8.545, 5.533], [3.989, 4.327, 9.903], [1.077, 5.396, 6.834], [4.561, 0.244, 9.564], [9.558, 6.74, 8.065], [8.636, 4.002, 6.948], [9.546, 0.802, 9.233], [2.713, 7.455, 11.683], [3.071, 0.876, 6.239], [10.462, 2.067, 8.706], [3.927, 7.732, 12.733], [1.522, 8.32, 12.359], [7.461, 6.686, 9.78], [5.913, 10.308, 12.568], [9.367, 5.362, 11.786], [9.386, 1.408, 11.736], [10.374, 8.34, 12.441], [6.433, 9.448, 11.307], [1.106, 8.886, 6.25], [7.745, 5.477, 12.107], [4.436, 5.568, 5.852], [0.708, 10.421, 5.79], [0.437, 2.798, 10.084], [4.964, 9.688, 5.851], [10.241, 6.297, 6.646], [1.336, 2.779, 5.748], [3.98, 7.767, 14.402], [4.018, 4.987, 11.37], [7.646, 10.229, 10.603], [5.232, 1.328, 12.338], [9.172, 0.175, 10.687], [2.644, 5.839, 11.583], [9.512, 5.143, 10.178], [2.011, 4.146, 6.38], [9.979, 9.36, 11.212], [1.316, 8.785, 7.877], [4.153, 4.334, 8.332], [1.267, 2.062, 12.505], [5.995, 3.208, 6.323], [0.04, 7.7, 5.868], [4.352, 5.691, 7.473], [9.994, 6.795, 12.103], [10.045, 8.845, 13.908], [7.597, 3.036, 6.217], [9.241, 5.176, 5.978], [3.008, 10.27, 9.383], [0.01, 2.572, 11.644], [6.803, 6.53, 11.249], [9.753, 3.099, 7.689], [2.661, 7.056, 15.074], [5.626, 4.54, 5.458], [3.855, 8.33, 7.772], [4.02, 8.399, 6.142], [4.667, 7.1, 5.406], [5.421, 1.825, 5.719], [1.115, 1.322, 7.898], [5.315, 9.397, 10.133], [2.792, 3.655, 7.733], [5.012, 0.698, 8.068], [2.661, 8.774, 8.794], [3.067, 4.83, 5.338], [4.107, 3.95, 12.57], [8.626, 5.834, 9.034], [6.227, 2.272, 13.153], [5.885, 3.359, 18.166], [2.23, 2.073, 22.661], [0.48, 5.556, 16.774], [4.154, 9.732, 18.464], [3.735, 7.855, 17.832], [7.48, 8.47, 22.234], [2.228, 5.884, 21.138], [0.48, 8.472, 22.236], [0.48, 3.22, 22.236], [7.48, 6.997, 20.846], [9.008, 8.604, 18.128], [0.479, 9.722, 20.652], [9.027, 2.745, 15.311], [0.48, 1.749, 20.846], [5.731, 7.325, 22.66], [0.48, 4.472, 20.653], [5.52, 6.844, 17.046], [9.228, 9.764, 22.607], [6.077, 8.74, 17.546], [2.096, 5.604, 18.927], [9.179, 5.488, 14.593], [9.229, 2.073, 22.66], [8.913, 3.248, 18.276], [3.98, 8.47, 22.237], [7.479, 1.748, 20.846], [2.7, 2.901, 13.575], [5.729, 5.884, 21.138], [4.002, 5.383, 16.949], [0.563, 3.004, 17.038], [7.221, 5.764, 16.848], [9.256, 0.541, 18.996], [2.229, 7.324, 22.662], [0.395, 0.4, 16.912], [5.728, 0.635, 21.135], [9.229, 7.323, 22.661], [5.745, 0.31, 19.1], [1.046, 8.223, 17.29], [3.977, 4.47, 20.655], [0.257, 9.563, 18.492], [7.479, 9.721, 20.65], [2.269, 6.685, 17.0], [3.978, 9.72, 20.653], [2.68, 2.953, 18.475], [2.227, 9.765, 22.61], [2.229, 0.635, 21.136], [0.48, 6.998, 20.847], [9.23, 0.636, 21.135], [5.729, 2.074, 22.661], [5.729, 4.516, 22.612], [5.694, 5.835, 19.024], [9.282, 5.633, 19.041], [7.479, 3.22, 22.236], [3.98, 1.748, 20.847], [1.589, 4.378, 14.22], [3.979, 6.997, 20.85], [7.477, 4.471, 20.653], [2.226, 4.515, 22.613], [7.434, 4.614, 18.498], [9.23, 5.884, 21.137], [7.501, 9.903, 18.436], [3.842, 1.2, 13.164], [5.326, 7.053, 15.03], [2.177, 1.527, 17.215], [4.179, 4.233, 18.571], [9.229, 4.514, 22.609], [3.936, 0.528, 17.019], [9.276, 1.739, 17.009], [5.73, 9.766, 22.609], [0.353, 4.452, 18.528], [10.464, 4.227, 15.239], [3.98, 3.22, 22.237], [5.64, 0.34, 15.187], [7.131, 4.211, 14.265], [3.923, 9.303, 14.816], [2.203, 0.085, 18.911], [1.81, 10.183, 14.151], [2.401, 1.88, 15.273], [9.373, 7.458, 15.934], [7.676, 0.53, 16.784]]}, "structure_after_r2SCAN": {"cell_angstrom": [10.5, 10.5, 28.0], "elements": "O O O O O Si O Si O O O O Si O Si O Si O Si O O O O Si O Si Si Si O Si O O O Si O Si Si O Si Si O O Si O O Si O Si O O O O O O O Si Si O O O O Si O O O O O O Si O O Si O O O O Hf O Hf Hf Hf Hf O O O O O O O Hf O O O O O O Hf O Hf Hf O O O O O O Hf O O O O Hf O Hf O O O Hf O Hf O O O O Hf O O O O O Hf Hf Hf O O Hf Hf O O Hf O Hf Hf Hf Sr Sr O O Sr O Sr O", "tags": "11101000101010011001111111101001000111111101001000110011101000000100001011211122222121222121112122121111212211212121222222112212221211111211211211111111", "positions_angstrom": [[4.91, 1.408, 10.638], [2.642, 7.808, 10.061], [5.305, 6.072, 11.196], [7.817, 4.798, 8.104], [9.875, 3.974, 12.352], [1.522, 1.25, 6.353], [5.402, 3.393, 7.847], [4.64, 0.647, 6.484], [6.882, 8.057, 11.874], [2.52, 8.545, 5.533], [3.976, 4.359, 9.906], [1.077, 5.396, 6.834], [4.556, 0.24, 9.547], [9.558, 6.74, 8.065], [8.636, 4.002, 6.948], [9.505, 0.834, 9.208], [2.676, 7.517, 11.649], [3.071, 0.876, 6.239], [10.462, 2.067, 8.706], [3.919, 7.913, 12.612], [1.476, 8.375, 12.314], [7.475, 6.742, 9.734], [5.826, 10.325, 12.543], [9.32, 5.406, 11.796], [9.336, 1.442, 11.716], [10.332, 8.39, 12.373], [6.399, 9.483, 11.294], [1.106, 8.886, 6.25], [7.685, 5.513, 12.047], [4.436, 5.568, 5.852], [0.708, 10.421, 5.79], [0.427, 2.807, 10.083], [4.964, 9.688, 5.851], [10.241, 6.297, 6.646], [1.336, 2.779, 5.748], [3.925, 7.985, 14.269], [4.037, 5.082, 11.345], [7.589, 10.308, 10.608], [5.17, 1.35, 12.28], [9.124, 0.218, 10.657], [2.654, 5.898, 11.613], [9.48, 5.14, 10.192], [2.011, 4.146, 6.38], [9.943, 9.404, 11.141], [1.316, 8.785, 7.877], [4.153, 4.334, 8.332], [1.204, 2.119, 12.518], [5.995, 3.208, 6.323], [0.04, 7.7, 5.868], [4.352, 5.691, 7.473], [9.951, 6.855, 12.022], [9.965, 8.927, 13.82], [7.597, 3.036, 6.217], [9.241, 5.176, 5.978], [3.002, 10.265, 9.396], [-0.04, 2.602, 11.632], [6.797, 6.604, 11.189], [9.753, 3.099, 7.689], [2.613, 7.231, 14.895], [5.626, 4.54, 5.458], [3.855, 8.33, 7.772], [4.02, 8.399, 6.142], [4.667, 7.1, 5.406], [5.421, 1.825, 5.719], [1.115, 1.322, 7.898], [5.304, 9.387, 10.106], [2.792, 3.655, 7.733], [5.012, 0.698, 8.068], [2.661, 8.774, 8.794], [3.067, 4.83, 5.338], [4.201, 4.085, 12.578], [8.626, 5.834, 9.034], [6.14, 2.261, 13.17], [5.814, 3.591, 17.967], [2.162, 2.311, 22.461], [0.432, 5.746, 16.55], [4.094, 9.941, 18.288], [3.678, 8.066, 17.644], [7.412, 8.708, 22.034], [2.161, 6.122, 20.938], [0.412, 8.709, 22.036], [0.412, 3.458, 22.036], [7.412, 7.235, 20.646], [8.941, 8.832, 17.969], [0.411, 9.96, 20.451], [8.992, 2.896, 15.11], [0.413, 1.987, 20.646], [5.663, 7.563, 22.46], [0.412, 4.71, 20.453], [5.457, 7.066, 16.877], [9.16, 10.002, 22.407], [6.015, 8.972, 17.36], [2.025, 5.839, 18.728], [9.118, 5.618, 14.375], [9.161, 2.311, 22.46], [8.839, 3.486, 18.041], [3.913, 8.708, 22.037], [7.411, 1.986, 20.646], [2.698, 3.038, 13.461], [5.661, 6.122, 20.938], [3.945, 5.598, 16.753], [0.503, 3.203, 16.863], [7.167, 5.983, 16.659], [9.199, 0.785, 18.793], [2.162, 7.562, 22.462], [0.351, 0.601, 16.706], [5.661, 0.873, 20.935], [9.162, 7.561, 22.461], [5.68, 0.539, 18.905], [0.984, 8.429, 17.123], [3.91, 4.708, 20.455], [0.19, 9.779, 18.298], [7.411, 9.959, 20.45], [2.206, 6.899, 16.815], [3.91, 9.958, 20.452], [2.601, 3.197, 18.323], [2.159, 10.003, 22.41], [2.161, 0.873, 20.936], [0.412, 7.236, 20.647], [9.162, 0.873, 20.935], [5.662, 2.312, 22.46], [5.661, 4.754, 22.412], [5.627, 6.065, 18.83], [9.216, 5.864, 18.833], [7.412, 3.458, 22.036], [3.912, 1.986, 20.647], [1.548, 4.522, 14.009], [3.911, 7.235, 20.65], [7.41, 4.709, 20.453], [2.159, 4.753, 22.413], [7.368, 4.833, 18.309], [9.162, 6.122, 20.937], [7.434, 10.135, 18.257], [3.72, 1.279, 12.982], [5.285, 7.306, 14.888], [2.119, 1.747, 17.087], [4.111, 4.463, 18.38], [9.161, 4.751, 22.409], [3.873, 0.746, 16.877], [9.228, 1.936, 16.823], [5.662, 10.004, 22.409], [0.286, 4.681, 18.323], [10.424, 4.383, 15.026], [3.912, 3.458, 22.037], [5.596, 0.485, 15.102], [7.044, 4.271, 14.158], [3.809, 9.508, 14.707], [2.132, 0.313, 18.738], [1.686, 10.358, 14.06], [2.426, 2.111, 15.169], [9.248, 7.572, 15.807], [7.613, 0.752, 16.608]]}, "run_times": ["melt and quench of 2 cells with the learned potential PET-MAD, 64 runs (152 atoms): 2,214 to 6,472 s each on 4 vCPUs (AMD EPYC, Intel Xeon).", "r²SCAN relaxation, 128 runs (152 atoms): 79 to 532 s each on 16 vCPUs (AMD EPYC, Intel Xeon).", "HSE06 single point, 4 runs (152 atoms): 392 to 471 s each on 16 vCPUs (AMD EPYC)."]}